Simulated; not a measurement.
{"formula": "MgNiRhGa", "space_group": "F-43m", "property": "Bader charges", "method": {"name": "r²SCAN, with Bader's analysis of the density", "program": "our DFT code", "known_error": "In our tests on over 100 crystals, our DFT code's and VASP's mean charges of an element differed by 0.01 e in the median, and by about 0.3 e at most, in perchlorates, where our DFT code's match a calculation with all the electrons."}, "notes": ["A Bader charge is not an oxidation state: in a salt it's usually smaller, and in an alloy it also counts how the atoms share the space.", "Our own script averages the atoms' charges, and gives any maximum of the density on a bond between two like atoms of a non-metal or metalloid to those atoms.", "Electrons between the atoms, as in an electride, count as an atom's unless the density has a maximum there."], "structure": {"cell": {"a": 5.964}, "sites": [["Mg", "4a", 0, 0, 0], ["Ni", "4c", 0.25, 0.25, 0.25], ["Rh", "4d", 0.75, 0.75, 0.75], ["Ga", "4b", 0.5, 0.5, 0.5]], "relaxed_in": "r²SCAN", "starting_structure": "a calculated one from the Open Quantum Materials Database"}, "values": {"mean_charges_e": {"Mg": 1.6, "Ni": -0.54, "Rh": -1.29, "Ga": 0.23}, "mean_basin_volumes_Å3": {"Mg": 4.9, "Ni": 14.7, "Rh": 20.3, "Ga": 13.2}}, "ground_state": {"method": "r²SCAN", "program": "our DFT code", "energy_above_hull_meV_per_atom": 43, "magnetic_order": "none"}, "run_times": {"this_property": ["Our DFT code, r²SCAN single point with Bader charges (4 atoms, 16×16×16 k-mesh): 15 s on 4 vCPUs (AMD EPYC)."]}}